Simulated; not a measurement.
{"material": "amorphous La₀.₇Nd₀.₃O₁.₅ on GaN", "family": "amorphous insulators on GaN and silicon carbide", "design": {"channel": "GaN", "host": "La", "guest": "Nd", "share": 0.3, "nitrogen": 0}, "what": "one periodic stack of amorphous La₀.₇Nd₀.₃O₁.₅ and GaN(0001), with two interfaces", "formula": "Ga120La28Nd12H18N120O69", "method": "Quenched from the melt with the learned potential PET-MAD, and partly relaxed in r²SCAN (our DFT code) with the channel's inner planes held. The barriers use this stack's line-up, HSE06 edges for the channel, and dielectric-dependent PBE0 edges for the vibrating glass. The channel is two mirrored halves, whose backs are capped with hydrogen and face each other across a gap.", "check_against_measurements": {"summary": "Barriers for holes were compared with 18 photoemission values from three groups, mostly of simple oxides on GaN. A change of insulator within one group's values was 0.63 eV off, against 1.03 eV for predicting no change, but among the metal oxides alone it was hardly better than predicting no change. Barriers for electrons failed the same check (1.6 eV off, no better than no change), and oxynitrides, the interface's own dipole and the other properties are unchecked.", "properties": {"barrier for holes": {"bar": "missed, with an error in a change of 0.63 eV, where 0.5 was allowed and predicting no change gives 1.03", "least_change_taken_as_resolved": "0.65 eV"}}, "failed": {"barrier for electrons": "an error in a change of 1.63 eV, against a bar of 0.50 and 1.60 for predicting no change"}}, "known_limit": "Against 12 measured cases on GaN and SiC, ten of this method's conduction edges were within about 0.8 eV, as often high as low. MgO's was about 3 eV too low, and that of an oxide of Al and Ti 1.5 eV too high. So a change in the barrier for electrons between insulators was no better than predicting none. Where our DFT code holds a lanthanide's 4f shell in the core, it uses pslibrary's PAW files with an added f projector. That projector was set by agreement with VASP, so a repeat in VASP isn't wholly independent.", "caveats": ["The learned potential treated Nd as La. DFT has Nd with its 4f shell in the core, so the edges leave out any 4f levels.", "By our own rule, a cell is partly crystallised if its cations' strongest Bragg peak is over half a perfect crystal's. Glassy ones have 0.15 to 0.4 of it, and some lie between.", "The hybrid's gaps of these glasses can miss those of real films by about 2 eV either way. Silica's is 9.9 eV against a measured 8.9 (Afanas'ev and Stesmans, 2000), and MgO's barriers on GaN are 2.3 eV for holes and 0.1 for electrons, against a measured 1.2 and 2.8 (Supardan and colleagues, 2019)."], "against_photoemission": "This very pair wasn't compared. In the check's La₂O₃ on GaN, the barrier for holes is 0.97 eV below one group's measured value. This design may miss by another amount.", "quench_ps": 13.8, "partly_crystallised": false, "strongest_bragg_peak_of_the_cations": 0.409, "barriers_ev": {"electrons": 1.528, "holes": 0.416}, "r2scan_gap_at_one_k_point_ev": 2.365, "largest_force_left_ev_angstrom": 0.14, "structure_from_learned_potential": {"lattice_angstrom": [[9.567, 5.524, 0.0], [-9.567, 5.524, 0.0], [0.0, 0.0, 49.887]], "sites_fractional": [["Ga", 0.996, 0.5006, 0.5654], ["Ga", 0.1648, 0.8364, 0.5534], ["Ga", 0.0085, 0.0074, 0.5635], ["Ga", 0.1623, 0.3329, 0.5645], ["Ga", 0.3353, 0.6667, 0.5542], ["Ga", 0.3406, 0.1678, 0.5633], ["Ga", 0.4971, 0.4911, 0.5629], ["Ga", 0.6639, 0.8266, 0.5623], ["Ga", 0.4886, 0.9849, 0.5616], ["Ga", 0.6677, 0.3363, 0.5625], ["Ga", 0.833, 0.6694, 0.5635], ["Ga", 0.8235, 0.1568, 0.5647], ["N", 0.1655, 0.6663, 0.5503], ["N", 0.3325, 0.0001, 0.5477], ["N", 0.174, 0.1732, 0.5502], ["N", 0.3292, 0.4968, 0.5496], ["N", 0.5022, 0.8304, 0.5473], ["N", 0.5015, 0.3309, 0.5486], ["N", 0.663, 0.6599, 0.5496], ["N", 0.8339, 0.9966, 0.5507], ["N", 0.6582, 0.1593, 0.5509], ["N", 0.8365, 0.5041, 0.55], ["N", 0.9984, 0.8365, 0.5488], ["N", 0.9929, 0.3312, 0.5517], ["Ga", 0.1643, 0.6641, 0.5087], ["Ga", 0.3359, 0.0032, 0.5088], ["Ga", 0.168, 0.1676, 0.511], ["Ga", 0.333, 0.4964, 0.5098], ["Ga", 0.5028, 0.8353, 0.5086], ["Ga", 0.5006, 0.333, 0.5102], ["Ga", 0.666, 0.6653, 0.5107], ["Ga", 0.8337, 0.0003, 0.5111], ["Ga", 0.6666, 0.1666, 0.5112], ["Ga", 0.8335, 0.5006, 0.5109], ["Ga", 0.9964, 0.8338, 0.5093], ["Ga", 0.9987, 0.3325, 0.5117], ["N", 0.0, 0.5, 0.4975], ["N", 0.1667, 0.8333, 0.4975], ["N", 0.0, 0.0, 0.4975], ["N", 0.1667, 0.3333, 0.4975], ["N", 0.3333, 0.6667, 0.4975], ["N", 0.3333, 0.1667, 0.4975], ["N", 0.5, 0.5, 0.4975], ["N", 0.6667, 0.8333, 0.4975], ["N", 0.5, 0.0, 0.4975], ["N", 0.6667, 0.3333, 0.4975], ["N", 0.8333, 0.6667, 0.4975], ["N", 0.8333, 0.1667, 0.4975], ["Ga", 0.0, 0.5, 0.4583], ["Ga", 0.1667, 0.8333, 0.4583], ["Ga", 0.0, 0.0, 0.4583], ["Ga", 0.1667, 0.3333, 0.4583], ["Ga", 0.3333, 0.6667, 0.4583], ["Ga", 0.3333, 0.1667, 0.4583], ["Ga", 0.5, 0.5, 0.4583], ["Ga", 0.6667, 0.8333, 0.4583], ["Ga", 0.5, 0.0, 0.4583], ["Ga", 0.6667, 0.3333, 0.4583], ["Ga", 0.8333, 0.6667, 0.4583], ["Ga", 0.8333, 0.1667, 0.4583], ["N", 0.1667, 0.6667, 0.4455], ["N", 0.3333, 1.0, 0.4455], ["N", 0.1667, 0.1667, 0.4455], ["N", 0.3333, 0.5, 0.4455], ["N", 0.5, 0.8333, 0.4455], ["N", 0.5, 0.3333, 0.4455], ["N", 0.6667, 0.6667, 0.4455], ["N", 0.8333, 1.0, 0.4455], ["N", 0.6667, 0.1667, 0.4455], ["N", 0.8333, 0.5, 0.4455], ["N", 0.0, 0.8333, 0.4455], ["N", 1.0, 0.3333, 0.4455], ["Ga", 0.1667, 0.6667, 0.4062], ["Ga", 0.3333, 1.0, 0.4062], ["Ga", 0.1667, 0.1667, 0.4062], ["Ga", 0.3333, 0.5, 0.4062], ["Ga", 0.5, 0.8333, 0.4062], ["Ga", 0.5, 0.3333, 0.4062], ["Ga", 0.6667, 0.6667, 0.4062], ["Ga", 0.8333, 1.0, 0.4062], ["Ga", 0.6667, 0.1667, 0.4062], ["Ga", 0.8333, 0.5, 0.4062], ["Ga", 0.0, 0.8333, 0.4062], ["Ga", 1.0, 0.3333, 0.4062], ["N", 0.0, 0.5, 0.3934], ["N", 0.1667, 0.8333, 0.3934], ["N", 0.0, 0.0, 0.3934], ["N", 0.1667, 0.3333, 0.3934], ["N", 0.3333, 0.6667, 0.3934], ["N", 0.3333, 0.1667, 0.3934], ["N", 0.5, 0.5, 0.3934], ["N", 0.6667, 0.8333, 0.3934], ["N", 0.5, 0.0, 0.3934], ["N", 0.6667, 0.3333, 0.3934], ["N", 0.8333, 0.6667, 0.3934], ["N", 0.8333, 0.1667, 0.3934], ["Ga", 0.0, 0.5, 0.3542], ["Ga", 0.1667, 0.8333, 0.3542], ["Ga", 0.0, 0.0, 0.3542], ["Ga", 0.1667, 0.3333, 0.3542], ["Ga", 0.3333, 0.6667, 0.3542], ["Ga", 0.3333, 0.1667, 0.3542], ["Ga", 0.5, 0.5, 0.3542], ["Ga", 0.6667, 0.8333, 0.3542], ["Ga", 0.5, 0.0, 0.3542], ["Ga", 0.6667, 0.3333, 0.3542], ["Ga", 0.8333, 0.6667, 0.3542], ["Ga", 0.8333, 0.1667, 0.3542], ["N", 0.1667, 0.6667, 0.3413], ["N", 0.3333, 1.0, 0.3413], ["N", 0.1667, 0.1667, 0.3413], ["N", 0.3333, 0.5, 0.3413], ["N", 0.5, 0.8333, 0.3413], ["N", 0.5, 0.3333, 0.3413], ["N", 0.6667, 0.6667, 0.3413], ["N", 0.8333, 1.0, 0.3413], ["N", 0.6667, 0.1667, 0.3413], ["N", 0.8333, 0.5, 0.3413], ["N", 0.0, 0.8333, 0.3413], ["N", 1.0, 0.3333, 0.3413], ["H", 0.3333, 1.0, 0.3209], ["H", 0.1667, 0.1667, 0.3209], ["H", 0.3333, 0.5, 0.3209], ["H", 0.5, 0.8333, 0.3209], ["H", 0.6667, 0.6667, 0.3209], ["H", 0.6667, 0.1667, 0.3209], ["H", 0.8333, 0.5, 0.3209], ["H", 0.0, 0.8333, 0.3209], ["H", 1.0, 0.3333, 0.3209], ["Ga", 0.0154, 0.4946, 0.0019], ["Ga", 0.1731, 0.8305, 0.9997], ["Ga", 0.0059, 0.0068, 0.9981], ["Ga", 0.1579, 0.3484, 0.0024], ["Ga", 0.3307, 0.6635, 0.0086], ["Ga", 0.335, 0.1635, 0.9987], ["Ga", 0.495, 0.4945, 0.0012], ["Ga", 0.6605, 0.8214, 0.9984], ["Ga", 0.5032, 0.0025, 0.9998], ["Ga", 0.6731, 0.336, 0.9977], ["Ga", 0.8489, 0.6749, 0.998], ["Ga", 0.8302, 0.1629, 0.0015], ["N", 0.1666, 0.6664, 0.0155], ["N", 0.3354, 0.9993, 0.0127], ["N", 0.1715, 0.1791, 0.0108], ["N", 0.3341, 0.4995, 0.0154], ["N", 0.5, 0.8324, 0.0129], ["N", 0.5028, 0.3305, 0.012], ["N", 0.6703, 0.6603, 0.0116], ["N", 0.8296, 0.9915, 0.0115], ["N", 0.6658, 0.168, 0.0128], ["N", 0.8451, 0.5032, 0.0104], ["N", 0.0102, 0.8416, 0.0121], ["N", 0.9891, 0.3232, 0.017], ["Ga", 0.1647, 0.6671, 0.0541], ["Ga", 0.3336, 0.0, 0.0518], ["Ga", 0.1674, 0.1678, 0.0513], ["Ga", 0.3337, 0.4981, 0.0542], ["Ga", 0.5026, 0.8358, 0.0529], ["Ga", 0.5006, 0.332, 0.0515], ["Ga", 0.668, 0.6662, 0.0514], ["Ga", 0.8335, 0.9989, 0.0513], ["Ga", 0.6669, 0.1678, 0.0519], ["Ga", 0.8342, 0.5003, 0.051], ["Ga", 0.0012, 0.8346, 0.0515], ["Ga", 0.9984, 0.3319, 0.0544], ["N", 0.0, 0.5, 0.0649], ["N", 0.1667, 0.8333, 0.0649], ["N", 0.0, 0.0, 0.0649], ["N", 0.1667, 0.3333, 0.0649], ["N", 0.3333, 0.6667, 0.0649], ["N", 0.3333, 0.1667, 0.0649], ["N", 0.5, 0.5, 0.0649], ["N", 0.6667, 0.8333, 0.0649], ["N", 0.5, 0.0, 0.0649], ["N", 0.6667, 0.3333, 0.0649], ["N", 0.8333, 0.6667, 0.0649], ["N", 0.8333, 0.1667, 0.0649], ["Ga", 0.0, 0.5, 0.1041], ["Ga", 0.1667, 0.8333, 0.1041], ["Ga", 0.0, 0.0, 0.1041], ["Ga", 0.1667, 0.3333, 0.1041], ["Ga", 0.3333, 0.6667, 0.1041], ["Ga", 0.3333, 0.1667, 0.1041], ["Ga", 0.5, 0.5, 0.1041], ["Ga", 0.6667, 0.8333, 0.1041], ["Ga", 0.5, 0.0, 0.1041], ["Ga", 0.6667, 0.3333, 0.1041], ["Ga", 0.8333, 0.6667, 0.1041], ["Ga", 0.8333, 0.1667, 0.1041], ["N", 0.1667, 0.6667, 0.117], ["N", 0.3333, 1.0, 0.117], ["N", 0.1667, 0.1667, 0.117], ["N", 0.3333, 0.5, 0.117], ["N", 0.5, 0.8333, 0.117], ["N", 0.5, 0.3333, 0.117], ["N", 0.6667, 0.6667, 0.117], ["N", 0.8333, 1.0, 0.117], ["N", 0.6667, 0.1667, 0.117], ["N", 0.8333, 0.5, 0.117], ["N", 0.0, 0.8333, 0.117], ["N", 1.0, 0.3333, 0.117], ["Ga", 0.1667, 0.6667, 0.1562], ["Ga", 0.3333, 1.0, 0.1562], ["Ga", 0.1667, 0.1667, 0.1562], ["Ga", 0.3333, 0.5, 0.1562], ["Ga", 0.5, 0.8333, 0.1562], ["Ga", 0.5, 0.3333, 0.1562], ["Ga", 0.6667, 0.6667, 0.1562], ["Ga", 0.8333, 1.0, 0.1562], ["Ga", 0.6667, 0.1667, 0.1562], ["Ga", 0.8333, 0.5, 0.1562], ["Ga", 0.0, 0.8333, 0.1562], ["Ga", 1.0, 0.3333, 0.1562], ["N", 0.0, 0.5, 0.169], ["N", 0.1667, 0.8333, 0.169], ["N", 0.0, 0.0, 0.169], ["N", 0.1667, 0.3333, 0.169], ["N", 0.3333, 0.6667, 0.169], ["N", 0.3333, 0.1667, 0.169], ["N", 0.5, 0.5, 0.169], ["N", 0.6667, 0.8333, 0.169], ["N", 0.5, 0.0, 0.169], ["N", 0.6667, 0.3333, 0.169], ["N", 0.8333, 0.6667, 0.169], ["N", 0.8333, 0.1667, 0.169], ["Ga", 0.0, 0.5, 0.2082], ["Ga", 0.1667, 0.8333, 0.2082], ["Ga", 0.0, 0.0, 0.2082], ["Ga", 0.1667, 0.3333, 0.2082], ["Ga", 0.3333, 0.6667, 0.2082], ["Ga", 0.3333, 0.1667, 0.2082], ["Ga", 0.5, 0.5, 0.2082], ["Ga", 0.6667, 0.8333, 0.2082], ["Ga", 0.5, 0.0, 0.2082], ["Ga", 0.6667, 0.3333, 0.2082], ["Ga", 0.8333, 0.6667, 0.2082], ["Ga", 0.8333, 0.1667, 0.2082], ["N", 0.1667, 0.6667, 0.2211], ["N", 0.3333, 1.0, 0.2211], ["N", 0.1667, 0.1667, 0.2211], ["N", 0.3333, 0.5, 0.2211], ["N", 0.5, 0.8333, 0.2211], ["N", 0.5, 0.3333, 0.2211], ["N", 0.6667, 0.6667, 0.2211], ["N", 0.8333, 1.0, 0.2211], ["N", 0.6667, 0.1667, 0.2211], ["N", 0.8333, 0.5, 0.2211], ["N", 0.0, 0.8333, 0.2211], ["N", 1.0, 0.3333, 0.2211], ["H", 0.3333, 1.0, 0.2415], ["H", 0.1667, 0.1667, 0.2415], ["H", 0.3333, 0.5, 0.2415], ["H", 0.5, 0.8333, 0.2415], ["H", 0.6667, 0.6667, 0.2415], ["H", 0.6667, 0.1667, 0.2415], ["H", 0.8333, 0.5, 0.2415], ["H", 0.0, 0.8333, 0.2415], ["H", 1.0, 0.3333, 0.2415], ["O", 0.2687, 0.6736, 0.8665], ["Nd", 0.121, 0.8993, 0.6797], ["Nd", 0.3943, 0.7933, 0.9414], ["La", 0.2977, 0.9055, 0.8674], ["La", 0.9577, 0.3233, 0.6254], ["La", 0.6662, 0.5874, 0.8178], ["O", 0.4846, 0.1059, 0.766], ["La", 0.7009, 0.1007, 0.7497], ["O", 0.1268, 0.4615, 0.9744], ["O", 0.0844, 0.8978, 0.7649], ["O", 0.3249, 0.9328, 0.9166], ["La", 0.2858, 0.9005, 0.7511], ["Nd", 0.6615, 0.5559, 0.9417], ["O", 0.1325, 0.7592, 0.8292], ["O", 0.4752, 0.6945, 0.703], ["O", 0.8557, 0.7069, 0.5991], ["O", 0.6619, 0.6346, 0.8996], ["O", 0.1839, 0.3365, 0.8482], ["O", 0.1502, 0.3381, 0.6014], ["O", 0.1276, 0.367, 0.9178], ["La", 0.5734, 0.3663, 0.7536], ["O", 0.3066, 0.0884, 0.8281], ["O", 0.6501, 0.8666, 0.7625], ["O", 0.061, 0.0566, 0.6589], ["O", 0.5417, 0.8399, 0.9047], ["O", 0.3384, 0.4184, 0.6557], ["O", 0.3502, 0.9706, 0.651], ["O", 0.0943, 0.1474, 0.7993], ["O", 0.3657, 0.3637, 0.7666], ["O", 0.4267, 0.9155, 0.5958], ["La", 0.8352, 0.8899, 0.6233], ["O", 0.6345, 0.8015, 0.5983], ["O", 0.6548, 0.6108, 0.7428], ["La", 0.6283, 0.396, 0.8792], ["O", 0.6237, 0.7941, 0.9621], ["O", 0.7959, 0.1364, 0.6016], ["La", 0.6534, 0.8808, 0.8107], ["O", 0.5382, 0.147, 0.8782], ["O", 0.4899, 0.9291, 0.8353], ["O", 0.289, 0.8717, 0.7071], ["O", 0.3647, 0.1454, 0.5991], ["O", 0.8576, 0.0391, 0.8509], ["O", 0.958, 0.9866, 0.9066], ["La", 0.7943, 0.5353, 0.6315], ["Nd", 0.527, 0.1359, 0.8124], ["Nd", 0.2384, 0.2168, 0.6251], ["O", 0.4581, 0.3383, 0.9168], ["O", 0.5155, 0.9966, 0.9629], ["Nd", 0.2425, 0.504, 0.684], ["O", 0.6366, 0.759, 0.8517], ["O", 0.0164, 0.5317, 0.6024], ["O", 0.8752, 0.704, 0.9611], ["O", 0.831, 0.8124, 0.8013], ["O", 0.0229, 0.0301, 0.9613], ["O", 0.9212, 0.3415, 0.8577], ["La", 0.8521, 0.8514, 0.7517], ["O", 0.1299, 0.4272, 0.7931], ["O", 0.1934, 0.7929, 0.9644], ["La", 0.2636, 0.3019, 0.9435], ["O", 0.3255, 0.1406, 0.9613], ["Nd", 0.6596, 0.0248, 0.8749], ["La", 0.0294, 0.2163, 0.8822], ["O", 0.4526, 0.4486, 0.598], ["La", 0.2604, 0.6478, 0.8135], ["La", 0.9584, 0.2473, 0.8194], ["Nd", 0.4846, 0.8916, 0.6809], ["La", 0.4523, 0.6161, 0.8758], ["La", 0.1315, 0.2833, 0.7574], ["O", 0.2319, 0.4625, 0.7287], ["O", 0.031, 0.7285, 0.6505], ["La", 0.2198, 0.7783, 0.6223], ["O", 0.8084, 0.591, 0.8526], ["O", 0.6805, 0.3493, 0.5988], ["La", 0.9217, 0.3708, 0.9368], ["O", 0.9166, 0.0967, 0.7377], ["O", 0.7118, 0.9082, 0.6648], ["Nd", 0.0013, 0.5753, 0.8683], ["O", 0.9988, 0.3247, 0.6744], ["O", 0.7419, 0.5048, 0.6824], ["O", 0.681, 0.6579, 0.6442], ["O", 0.3214, 0.6883, 0.6496], ["La", 0.6802, 0.6713, 0.6904], ["O", 0.3315, 0.7508, 0.7726], ["O", 0.7323, 0.1234, 0.7988], ["La", 0.3194, 0.3182, 0.8169], ["La", 0.0788, 0.9287, 0.8097], ["Nd", 0.8963, 0.0704, 0.6888], ["La", 0.8072, 0.99, 0.9405], ["La", 0.4706, 0.613, 0.6253], ["O", 0.5909, 0.3668, 0.7999], ["La", 0.5028, 0.156, 0.9325], ["O", 0.4705, 0.6271, 0.8044], ["O", 0.0614, 0.8019, 0.8877], ["O", 0.0382, 0.0279, 0.5996], ["Nd", 0.7991, 0.3424, 0.6927], ["O", 0.7481, 0.3258, 0.7392], ["O", 0.6804, 0.3491, 0.9606], ["La", 0.0925, 0.8813, 0.9352], ["O", 0.8515, 0.1851, 0.9653], ["O", 0.8154, 0.1618, 0.9098], ["O", 0.447, 0.4768, 0.9653], ["O", 0.9031, 0.8576, 0.7045], ["La", 0.8466, 0.8094, 0.875], ["O", 0.6769, 0.0874, 0.7025], ["O", 0.4964, 0.4531, 0.8513], ["La", 0.5587, 0.1325, 0.6194], ["O", 0.748, 0.2907, 0.6474], ["O", 0.8303, 0.4734, 0.907], ["Nd", 0.4446, 0.6297, 0.7523]]}, "structure_after_r2scan": {"lattice_angstrom": [[9.567, 5.524, 0.0], [-9.567, 5.524, 0.0], [0.0, 0.0, 49.887]], "sites_fractional": [["Ga", 0.9957, 0.5019, 0.5658], ["Ga", 0.1655, 0.838, 0.5544], ["Ga", 0.0069, 0.0084, 0.5641], ["Ga", 0.1619, 0.3342, 0.5645], ["Ga", 0.3357, 0.6696, 0.5552], ["Ga", 0.339, 0.1687, 0.5639], ["Ga", 0.4954, 0.492, 0.5634], ["Ga", 0.6635, 0.8273, 0.563], ["Ga", 0.488, 0.9861, 0.5615], ["Ga", 0.6669, 0.3383, 0.5628], ["Ga", 0.8317, 0.6698, 0.5635], ["Ga", 0.8236, 0.1588, 0.565], ["N", 0.1648, 0.6672, 0.55], ["N", 0.3322, 0.0021, 0.5477], ["N", 0.1729, 0.1736, 0.5503], ["N", 0.3284, 0.499, 0.5496], ["N", 0.5028, 0.8319, 0.5473], ["N", 0.4999, 0.3319, 0.5488], ["N", 0.6615, 0.6606, 0.5497], ["N", 0.8328, 0.9977, 0.5508], ["N", 0.6579, 0.161, 0.551], ["N", 0.8364, 0.505, 0.55], ["N", 0.9989, 0.8378, 0.5491], ["N", 0.9925, 0.3325, 0.5515], ["Ga", 0.1643, 0.6643, 0.5092], ["Ga", 0.3355, 0.0033, 0.5092], ["Ga", 0.168, 0.1678, 0.5113], ["Ga", 0.3328, 0.497, 0.5101], ["Ga", 0.5029, 0.8351, 0.5089], ["Ga", 0.5002, 0.3331, 0.5106], ["Ga", 0.6656, 0.6654, 0.511], ["Ga", 0.8335, 0.0003, 0.5115], ["Ga", 0.6664, 0.1668, 0.5115], ["Ga", 0.8336, 0.5007, 0.5111], ["Ga", 0.9968, 0.8341, 0.5098], ["Ga", 0.9984, 0.3326, 0.5119], ["N", 0.0, 0.5, 0.4975], ["N", 0.1667, 0.8333, 0.4975], ["N", 0.0, 0.0, 0.4975], ["N", 0.1667, 0.3333, 0.4975], ["N", 0.3333, 0.6667, 0.4975], ["N", 0.3333, 0.1667, 0.4975], ["N", 0.5, 0.5, 0.4975], ["N", 0.6667, 0.8333, 0.4975], ["N", 0.5, 0.0, 0.4975], ["N", 0.6667, 0.3333, 0.4975], ["N", 0.8333, 0.6667, 0.4975], ["N", 0.8333, 0.1667, 0.4975], ["Ga", 0.0, 0.5, 0.4583], ["Ga", 0.1667, 0.8333, 0.4583], ["Ga", 0.0, 0.0, 0.4583], ["Ga", 0.1667, 0.3333, 0.4583], ["Ga", 0.3333, 0.6667, 0.4583], ["Ga", 0.3333, 0.1667, 0.4583], ["Ga", 0.5, 0.5, 0.4583], ["Ga", 0.6667, 0.8333, 0.4583], ["Ga", 0.5, 0.0, 0.4583], ["Ga", 0.6667, 0.3333, 0.4583], ["Ga", 0.8333, 0.6667, 0.4583], ["Ga", 0.8333, 0.1667, 0.4583], ["N", 0.1667, 0.6667, 0.4455], ["N", 0.3333, 1.0, 0.4455], ["N", 0.1667, 0.1667, 0.4455], ["N", 0.3333, 0.5, 0.4455], ["N", 0.5, 0.8333, 0.4455], ["N", 0.5, 0.3333, 0.4455], ["N", 0.6667, 0.6667, 0.4455], ["N", 0.8333, 1.0, 0.4455], ["N", 0.6667, 0.1667, 0.4455], ["N", 0.8333, 0.5, 0.4455], ["N", 0.0, 0.8333, 0.4455], ["N", 1.0, 0.3333, 0.4455], ["Ga", 0.1667, 0.6667, 0.4062], ["Ga", 0.3333, 1.0, 0.4062], ["Ga", 0.1667, 0.1667, 0.4062], ["Ga", 0.3333, 0.5, 0.4062], ["Ga", 0.5, 0.8333, 0.4062], ["Ga", 0.5, 0.3333, 0.4062], ["Ga", 0.6667, 0.6667, 0.4062], ["Ga", 0.8333, 1.0, 0.4062], ["Ga", 0.6667, 0.1667, 0.4062], ["Ga", 0.8333, 0.5, 0.4062], ["Ga", 0.0, 0.8333, 0.4062], ["Ga", 1.0, 0.3333, 0.4062], ["N", 0.0, 0.5, 0.3934], ["N", 0.1667, 0.8333, 0.3934], ["N", 0.0, 0.0, 0.3934], ["N", 0.1667, 0.3333, 0.3934], ["N", 0.3333, 0.6667, 0.3934], ["N", 0.3333, 0.1667, 0.3934], ["N", 0.5, 0.5, 0.3934], ["N", 0.6667, 0.8333, 0.3934], ["N", 0.5, 0.0, 0.3934], ["N", 0.6667, 0.3333, 0.3934], ["N", 0.8333, 0.6667, 0.3934], ["N", 0.8333, 0.1667, 0.3934], ["Ga", 0.0, 0.5, 0.3542], ["Ga", 0.1667, 0.8333, 0.3542], ["Ga", 0.0, 0.0, 0.3542], ["Ga", 0.1667, 0.3333, 0.3542], ["Ga", 0.3333, 0.6667, 0.3542], ["Ga", 0.3333, 0.1667, 0.3542], ["Ga", 0.5, 0.5, 0.3542], ["Ga", 0.6667, 0.8333, 0.3542], ["Ga", 0.5, 0.0, 0.3542], ["Ga", 0.6667, 0.3333, 0.3542], ["Ga", 0.8333, 0.6667, 0.3542], ["Ga", 0.8333, 0.1667, 0.3542], ["N", 0.1667, 0.6667, 0.3413], ["N", 0.3333, 1.0, 0.3413], ["N", 0.1667, 0.1667, 0.3413], ["N", 0.3333, 0.5, 0.3413], ["N", 0.5, 0.8333, 0.3413], ["N", 0.5, 0.3333, 0.3413], ["N", 0.6667, 0.6667, 0.3413], ["N", 0.8333, 1.0, 0.3413], ["N", 0.6667, 0.1667, 0.3413], ["N", 0.8333, 0.5, 0.3413], ["N", 0.0, 0.8333, 0.3413], ["N", 1.0, 0.3333, 0.3413], ["H", 0.3333, 1.0, 0.3209], ["H", 0.1667, 0.1667, 0.3209], ["H", 0.3333, 0.5, 0.3209], ["H", 0.5, 0.8333, 0.3209], ["H", 0.6667, 0.6667, 0.3209], ["H", 0.6667, 0.1667, 0.3209], ["H", 0.8333, 0.5, 0.3209], ["H", 0.0, 0.8333, 0.3209], ["H", 1.0, 0.3333, 0.3209], ["Ga", 0.0169, 0.5013, 0.0032], ["Ga", 0.173, 0.8327, 0.9995], ["Ga", 0.0014, 0.0057, 0.9982], ["Ga", 0.1656, 0.3495, 0.0041], ["Ga", 0.3158, 0.6471, 0.0026], ["Ga", 0.3334, 0.1657, 0.998], ["Ga", 0.4994, 0.4977, 0.0014], ["Ga", 0.6579, 0.8216, 0.9975], ["Ga", 0.5023, 0.0009, 0.999], ["Ga", 0.6718, 0.3365, 0.9972], ["Ga", 0.8483, 0.6759, 0.9977], ["Ga", 0.833, 0.1684, 0.0011], ["N", 0.1673, 0.6714, 0.0159], ["N", 0.3364, 0.0026, 0.0122], ["N", 0.1691, 0.1764, 0.0112], ["N", 0.3399, 0.4998, 0.0164], ["N", 0.4906, 0.8242, 0.0109], ["N", 0.5027, 0.3308, 0.0119], ["N", 0.6729, 0.6641, 0.0117], ["N", 0.827, 0.9947, 0.0114], ["N", 0.6658, 0.1683, 0.0125], ["N", 0.8434, 0.5033, 0.0106], ["N", 0.0093, 0.8423, 0.0121], ["N", 0.9944, 0.329, 0.0163], ["Ga", 0.1669, 0.6682, 0.0538], ["Ga", 0.3338, 0.0004, 0.0513], ["Ga", 0.1673, 0.1674, 0.0513], ["Ga", 0.3349, 0.5005, 0.0542], ["Ga", 0.4991, 0.8326, 0.0511], ["Ga", 0.5004, 0.3321, 0.0512], ["Ga", 0.6683, 0.667, 0.0512], ["Ga", 0.8324, 0.9987, 0.051], ["Ga", 0.6663, 0.1675, 0.0515], ["Ga", 0.834, 0.5004, 0.0509], ["Ga", 0.0013, 0.8344, 0.0512], ["Ga", 0.9986, 0.3323, 0.0541], ["N", 0.0, 0.5, 0.0649], ["N", 0.1667, 0.8333, 0.0649], ["N", 0.0, 0.0, 0.0649], ["N", 0.1667, 0.3333, 0.0649], ["N", 0.3333, 0.6667, 0.0649], ["N", 0.3333, 0.1667, 0.0649], ["N", 0.5, 0.5, 0.0649], ["N", 0.6667, 0.8333, 0.0649], ["N", 0.5, 0.0, 0.0649], ["N", 0.6667, 0.3333, 0.0649], ["N", 0.8333, 0.6667, 0.0649], ["N", 0.8333, 0.1667, 0.0649], ["Ga", 0.0, 0.5, 0.1041], ["Ga", 0.1667, 0.8333, 0.1041], ["Ga", 0.0, 0.0, 0.1041], ["Ga", 0.1667, 0.3333, 0.1041], ["Ga", 0.3333, 0.6667, 0.1041], ["Ga", 0.3333, 0.1667, 0.1041], ["Ga", 0.5, 0.5, 0.1041], ["Ga", 0.6667, 0.8333, 0.1041], ["Ga", 0.5, 0.0, 0.1041], ["Ga", 0.6667, 0.3333, 0.1041], ["Ga", 0.8333, 0.6667, 0.1041], ["Ga", 0.8333, 0.1667, 0.1041], ["N", 0.1667, 0.6667, 0.117], ["N", 0.3333, 1.0, 0.117], ["N", 0.1667, 0.1667, 0.117], ["N", 0.3333, 0.5, 0.117], ["N", 0.5, 0.8333, 0.117], ["N", 0.5, 0.3333, 0.117], ["N", 0.6667, 0.6667, 0.117], ["N", 0.8333, 1.0, 0.117], ["N", 0.6667, 0.1667, 0.117], ["N", 0.8333, 0.5, 0.117], ["N", 0.0, 0.8333, 0.117], ["N", 1.0, 0.3333, 0.117], ["Ga", 0.1667, 0.6667, 0.1562], ["Ga", 0.3333, 1.0, 0.1562], ["Ga", 0.1667, 0.1667, 0.1562], ["Ga", 0.3333, 0.5, 0.1562], ["Ga", 0.5, 0.8333, 0.1562], ["Ga", 0.5, 0.3333, 0.1562], ["Ga", 0.6667, 0.6667, 0.1562], ["Ga", 0.8333, 1.0, 0.1562], ["Ga", 0.6667, 0.1667, 0.1562], ["Ga", 0.8333, 0.5, 0.1562], ["Ga", 0.0, 0.8333, 0.1562], ["Ga", 1.0, 0.3333, 0.1562], ["N", 0.0, 0.5, 0.169], ["N", 0.1667, 0.8333, 0.169], ["N", 0.0, 0.0, 0.169], ["N", 0.1667, 0.3333, 0.169], ["N", 0.3333, 0.6667, 0.169], ["N", 0.3333, 0.1667, 0.169], ["N", 0.5, 0.5, 0.169], ["N", 0.6667, 0.8333, 0.169], ["N", 0.5, 0.0, 0.169], ["N", 0.6667, 0.3333, 0.169], ["N", 0.8333, 0.6667, 0.169], ["N", 0.8333, 0.1667, 0.169], ["Ga", 0.0, 0.5, 0.2082], ["Ga", 0.1667, 0.8333, 0.2082], ["Ga", 0.0, 0.0, 0.2082], ["Ga", 0.1667, 0.3333, 0.2082], ["Ga", 0.3333, 0.6667, 0.2082], ["Ga", 0.3333, 0.1667, 0.2082], ["Ga", 0.5, 0.5, 0.2082], ["Ga", 0.6667, 0.8333, 0.2082], ["Ga", 0.5, 0.0, 0.2082], ["Ga", 0.6667, 0.3333, 0.2082], ["Ga", 0.8333, 0.6667, 0.2082], ["Ga", 0.8333, 0.1667, 0.2082], ["N", 0.1667, 0.6667, 0.2211], ["N", 0.3333, 1.0, 0.2211], ["N", 0.1667, 0.1667, 0.2211], ["N", 0.3333, 0.5, 0.2211], ["N", 0.5, 0.8333, 0.2211], ["N", 0.5, 0.3333, 0.2211], ["N", 0.6667, 0.6667, 0.2211], ["N", 0.8333, 1.0, 0.2211], ["N", 0.6667, 0.1667, 0.2211], ["N", 0.8333, 0.5, 0.2211], ["N", 0.0, 0.8333, 0.2211], ["N", 1.0, 0.3333, 0.2211], ["H", 0.3333, 1.0, 0.2415], ["H", 0.1667, 0.1667, 0.2415], ["H", 0.3333, 0.5, 0.2415], ["H", 0.5, 0.8333, 0.2415], ["H", 0.6667, 0.6667, 0.2415], ["H", 0.6667, 0.1667, 0.2415], ["H", 0.8333, 0.5, 0.2415], ["H", 0.0, 0.8333, 0.2415], ["H", 1.0, 0.3333, 0.2415], ["O", 0.2566, 0.6868, 0.8666], ["Nd", 0.1076, 0.9098, 0.6809], ["Nd", 0.389, 0.8113, 0.94], ["La", 0.2958, 0.9222, 0.867], ["La", 0.9589, 0.3263, 0.6265], ["La", 0.6559, 0.6009, 0.8176], ["O", 0.4691, 0.1106, 0.7651], ["La", 0.6886, 0.1071, 0.7486], ["O", 0.1709, 0.4985, 0.9776], ["O", 0.0728, 0.9017, 0.7656], ["O", 0.3175, 0.9442, 0.9167], ["La", 0.2708, 0.9005, 0.751], ["Nd", 0.6637, 0.5688, 0.9406], ["O", 0.1196, 0.7648, 0.8289], ["O", 0.4675, 0.694, 0.7026], ["O", 0.851, 0.7086, 0.5987], ["O", 0.6562, 0.6552, 0.9], ["O", 0.1725, 0.3534, 0.8465], ["O", 0.147, 0.3388, 0.6011], ["O", 0.1289, 0.391, 0.9185], ["La", 0.5665, 0.3779, 0.7538], ["O", 0.2984, 0.0978, 0.8278], ["O", 0.6378, 0.8747, 0.761], ["O", 0.0629, 0.0728, 0.6594], ["O", 0.5371, 0.8625, 0.9035], ["O", 0.3291, 0.4138, 0.6557], ["O", 0.3762, 0.9803, 0.6501], ["O", 0.0851, 0.1597, 0.7987], ["O", 0.3596, 0.383, 0.7662], ["O", 0.4202, 0.9134, 0.595], ["La", 0.8341, 0.8877, 0.6247], ["O", 0.6328, 0.804, 0.5988], ["O", 0.6473, 0.6196, 0.7426], ["La", 0.6217, 0.4117, 0.8783], ["O", 0.6334, 0.7999, 0.9609], ["O", 0.7963, 0.1428, 0.6017], ["La", 0.6346, 0.8905, 0.8096], ["O", 0.5326, 0.1639, 0.8809], ["O", 0.4917, 0.957, 0.8372], ["O", 0.2813, 0.8886, 0.7062], ["O", 0.3565, 0.1445, 0.5998], ["O", 0.8517, 0.0611, 0.8519], ["O", 0.9562, 0.0115, 0.9063], ["La", 0.7959, 0.5402, 0.6322], ["Nd", 0.515, 0.1446, 0.81], ["Nd", 0.2325, 0.22, 0.6249], ["O", 0.4594, 0.3565, 0.9165], ["O", 0.5214, 0.008, 0.9619], ["Nd", 0.2414, 0.5063, 0.6845], ["O", 0.6304, 0.7759, 0.8506], ["O", 0.0164, 0.5333, 0.6026], ["O", 0.8749, 0.6991, 0.9611], ["O", 0.8186, 0.8276, 0.8006], ["O", 0.0076, 0.0223, 0.9617], ["O", 0.9171, 0.3654, 0.857], ["La", 0.8434, 0.8624, 0.7519], ["O", 0.1061, 0.4345, 0.7912], ["O", 0.1919, 0.7982, 0.964], ["La", 0.2709, 0.3268, 0.9426], ["O", 0.3177, 0.1515, 0.9607], ["Nd", 0.6552, 0.0456, 0.8748], ["La", 0.0246, 0.2417, 0.8824], ["O", 0.4437, 0.4494, 0.598], ["La", 0.2415, 0.6452, 0.8131], ["La", 0.945, 0.257, 0.8192], ["Nd", 0.4803, 0.8927, 0.6818], ["La", 0.4465, 0.6358, 0.8755], ["La", 0.1205, 0.2955, 0.7569], ["O", 0.2246, 0.4789, 0.7293], ["O", 0.0287, 0.7555, 0.6488], ["La", 0.2247, 0.7897, 0.6245], ["O", 0.8034, 0.6123, 0.8518], ["O", 0.6763, 0.3551, 0.5988], ["La", 0.9089, 0.3875, 0.9357], ["O", 0.9067, 0.1039, 0.7362], ["O", 0.706, 0.9072, 0.6651], ["Nd", 0.9953, 0.5998, 0.8668], ["O", 0.9953, 0.3337, 0.6763], ["O", 0.7503, 0.5161, 0.682], ["O", 0.6745, 0.655, 0.6443], ["O", 0.3142, 0.6863, 0.6515], ["La", 0.6779, 0.6754, 0.691], ["O", 0.3272, 0.76, 0.7734], ["O", 0.7188, 0.1329, 0.7973], ["La", 0.3114, 0.327, 0.8167], ["La", 0.0661, 0.9376, 0.8102], ["Nd", 0.8874, 0.075, 0.689], ["La", 0.8036, 0.007, 0.9403], ["La", 0.4658, 0.6122, 0.6265], ["O", 0.5813, 0.3746, 0.8003], ["La", 0.4987, 0.1686, 0.9315], ["O", 0.4573, 0.6345, 0.804], ["O", 0.0536, 0.8173, 0.8877], ["O", 0.0332, 0.0325, 0.6], ["Nd", 0.7958, 0.3444, 0.6924], ["O", 0.7325, 0.3305, 0.7372], ["O", 0.6801, 0.3566, 0.9602], ["La", 0.0861, 0.8904, 0.935], ["O", 0.8656, 0.2082, 0.9655], ["O", 0.8079, 0.185, 0.9099], ["O", 0.4587, 0.4893, 0.9655], ["O", 0.9042, 0.8695, 0.7037], ["La", 0.8393, 0.8289, 0.8752], ["O", 0.675, 0.0955, 0.7006], ["O", 0.4867, 0.4677, 0.8513], ["La", 0.5615, 0.1362, 0.6197], ["O", 0.7501, 0.298, 0.6471], ["O", 0.8206, 0.4928, 0.9073], ["Nd", 0.4366, 0.635, 0.7524]]}, "definitions": "The barrier for holes is the channel's valence edge less the insulator's, and that for electrons is the insulator's conduction edge less the channel's. By our own rule, the glass's valence edge passes over one filled level for every 20 anions, which in oxides usually puts it 0.2 to 0.7 eV under the highest, and with nitrogen can put it further. Its conduction edge passes over up to as many empty levels that are spread over fewer than ten atoms.", "run_times": ["r²SCAN and HSE06 on the channel's crystal in our DFT code (4 atoms): 11 s on 16 vCPUs (Intel Xeon).", "melt, quench and vibrations of the glass with PET-MAD, 6 runs (90 atoms): 1,825 to 2,388 s each on 4 vCPUs (AMD EPYC).", "r²SCAN relaxation of the glass in our DFT code, 6 runs (90 atoms): 134 to 750 s each on 16 vCPUs (AMD EPYC, Intel Xeon).", "levels of the glass in our DFT code, once with HSE06 and twice with dielectric-dependent PBE0, 6 runs (90 atoms): 271 to 945 s each on 16 vCPUs (AMD EPYC, Intel Xeon).", "melt and quench of the insulator on the channel with PET-MAD, 10 runs (277 atoms): 642 to 1,619 s each on 16 vCPUs (AMD EPYC, Intel Xeon).", "r²SCAN relaxation of the stack in our DFT code, 10 runs (367 atoms): 514 to 1,457 s each on 16 vCPUs (Intel Xeon)."]}